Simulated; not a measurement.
{"formula": "PdSnF6", "space_group": "P-31c", "property": "relaxed structure and formation energy", "method": {"name": "r²SCAN", "program": "dft", "known_error": "On oxides and halides in our tests, it missed measured formation enthalpies by 0.07 eV per atom and volumes by 1% on average. Its competing phases and elements may have used any of our builds. Put on one zero, their energies agreed within 0.13 meV per atom in nine of ten, but about one magnetic run in fifty ended in another state."}, "notes": ["A learned potential took the relaxation's first steps, and DFT finished it. No distortion of lower symmetry was looked for, except any that an order of spins or orbitals brings, so the crystal may be unstable against one.", "The values with spin–orbit coupling rest on a further run, with no atom moved and the spins started along c. All the others leave it out.", "The hull is built from a list of measured and predicted phases of these elements, in the same method. Most of those were relaxed by a learned potential and then loosely by DFT, which in a few left the potential's cell as it was.", "In our tests the cohesive energies of 22 transition metals missed by 0.4 eV per atom on average, and a compound carries its elements' errors in proportion.", "The formation energy is relative to fcc Pd (ferromagnetic in r²SCAN, unlike the real metal; the moments lower that metal by about 10 meV per Pd atom), grey Sn and F₂ molecules.", "r²SCAN can choose the wrong magnetic order, or give one to a crystal that really has none."], "caution": "Some of these results are doubtful; see the notes after them.", "values": {"formation_energy_eV_per_atom": -2.22, "energy_above_hull_meV_per_atom": 6, "cohesive_energy_eV_per_atom": 3.8, "band_gap_eV": 2.42, "gap_is_direct": false, "least_direct_gap_eV": 2.44, "density_g_per_cm3": 5.12, "volume_Å3_per_atom": 13.75, "magnetic_order": "antiferromagnetic", "kind_of_order_is_decided_in_this_method": true, "net_moment_μB_per_formula_unit": 0.0, "formation_energy_with_spin_orbit_eV_per_atom": -2.217, "band_gap_with_spin_orbit_eV": 2.34, "dimensions_of_bonding": 3, "is_polar": false, "nearest_neighbours_Å": {"Sn–F": 1.98, "Pd–F": 2.18}, "neighbours": {"Pd": "6 F at 2.18 Å [PdF₆ octahedron, angles 88 to 95°]", "Sn": "6 F at 1.98 Å [SnF₆ octahedron]", "F": "1 Sn at 1.98 Å and 1 Pd at 2.18 Å (Sn–F–Pd 134°)"}, "shortest_distances_of_other_pairs_Å": {"Pd–Sn": 3.83}, "lowest_mixture_of_other_formulas": [{"formula": "SnF4", "space_group": "I4/mmm", "share_of_atoms": 0.625, "formation_energy_eV_per_atom": -2.623, "structure_is_from": "the Materials Project"}, {"formula": "PdF2", "space_group": "Pa-3", "share_of_atoms": 0.375, "formation_energy_eV_per_atom": -1.412, "structure_is_from": "the Materials Project"}], "energy_above_that_mixture_meV_per_atom": -51}, "structure": {"cell": {"a": 5.083, "c": 9.83}, "sites": [["Pd", "2c", "1/3", "2/3", 0.25], ["Sn", "2b", 0, 0, 0], ["F", "12i", -0.0005, 0.3159, 0.1173]], "relaxed_in": "r²SCAN", "before_relaxation": {"source": "a calculated one from the Alexandria database", "space_group": "P-31c", "cell": {"a": 5.205, "c": 9.921}, "sites": [["Pd", "2c", "1/3", "2/3", 0.25], ["Sn", "2b", 0, 0, 0], ["F", "12i", 0.0043, 0.3172, 0.1177]]}}, "notes_on_the_results": {"notes": ["Through its 6 F, Pd shares corners with 6 Sn. Through its 6 F, Sn shares corners with 6 Pd.", "The crystal lies 6 meV per atom above another structure of this formula, one built by analogy with a form of NiSnF₆, in space group R-3. That structure has a formation energy of −2.226 eV per atom and 14.3 Å³ per atom, and is listed with 8 atoms in its primitive cell. On its own mesh of k-points, that structure's gap is 2.1 eV in r²SCAN (a full calculation may find another magnetic order, and a gap that differs by about 1 eV).", "The PdF₂ in the mixture lies 2 meV per atom below its usual form, which is in space group P4_2/mnm (COD 2310524).", "The band gap is indirect, from A to a point near k = (0.33, 0.33, 0.19). The least direct gap lies at a point near k = (0.33, 0.33, 0.25). Here k is in the reciprocal axes of the conventional cell.", "Without a U, the gap in r²SCAN of a compound with moments on an open d shell can be several times too narrow."]}, "run_times": {"relaxation_and_ground_state": ["The learned potential PET-MAD, first guess at the structure, which DFT may not use (16 atoms): 18 s on 4 vCPUs (AMD EPYC).", "r²SCAN single point, 6 runs (16 atoms): from 7 s (48 k-points, light settings) to 14 s (96 k-points, spin-polarised, light settings) on 4 vCPUs (AMD EPYC), summing to 68 s.", "r²SCAN single point, 6 runs (spin-polarised): from 7 s (32 atoms, 50 k-points, light settings) to 17 s (16 atoms, 256 k-points) on 16 vCPUs (AMD EPYC), summing to 67 s.", "r²SCAN relaxation (16 atoms, 48 k-points, spin-polarised, 6 steps): 11 s on 16 vCPUs (AMD EPYC).", "r²SCAN single point with band energies, 3 runs (16 atoms, 256 k-points, spin-polarised): from 20 s (bands at 22 k-points) to 27 s (bands at 42 k-points) on 16 vCPUs (AMD EPYC), summing to 72 s.", "r²SCAN single point with band energies (16 atoms, 32 k-points, bands at 13 k-points, spin-polarised): 19 s on 4 vCPUs (AMD EPYC).", "r²SCAN+SOC single point with band energies (16 atoms, 32 k-points, bands at 13 k-points): 40 s on 16 vCPUs (AMD EPYC).", "Together these used 58 vCPU-minutes."]}}